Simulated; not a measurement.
{"formula": "TiRuAs", "space_group": "P-62m", "property": "relaxed structure and formation energy", "method": {"name": "r²SCAN", "program": "dft", "known_error": "On compounds other than oxides and halides in our tests, it missed measured formation enthalpies by 0.06 eV per atom and volumes by 1.6% on average. Its competing phases and elements may have used any of our builds. Put on one zero, their energies agreed within 0.13 meV per atom in nine of ten, but about one magnetic run in fifty ended in another state."}, "notes": ["A learned potential took the relaxation's first steps, and DFT finished it. No distortion of lower symmetry was looked for, except any that an order of spins or orbitals brings, so the crystal may be unstable against one.", "The hull is built from a list of measured and predicted phases of these elements, in the same method. Most of those were relaxed by a learned potential and then loosely by DFT, which in a few left the potential's cell as it was.", "In our tests the cohesive energies of 22 transition metals missed by 0.4 eV per atom on average, and a compound carries its elements' errors in proportion.", "The states at the Fermi level are averaged over about 0.1 eV.", "A label such as As1 counts that element's sites, in the structure's order."], "values": {"formation_energy_eV_per_atom": -0.774, "energy_above_hull_meV_per_atom": 35, "cohesive_energy_eV_per_atom": 5.39, "band_gap_eV": 0.0, "states_at_fermi_level_per_eV_per_atom": 0.95, "unenhanced_sommerfeld_coefficient_mJ_per_K2_per_mol_of_atoms": 2.24, "density_g_per_cm3": 8.31, "volume_Å3_per_atom": 14.9, "magnetic_order": "none", "dimensions_of_bonding": 3, "is_polar": false, "nearest_neighbours_Å": {"Ru–As": 2.45, "Ti–As": 2.68}, "neighbours": {"Ti": "5 As (1 at 2.68 and 4 at 2.69 Å), 6 Ru (2 at 2.84 and 4 at 3.00 Å) and 4 Ti at 3.33 Å", "Ru": "4 As (2 at 2.45 and 2 at 2.47 Å), 2 Ru at 2.77 Å and 6 Ti (2 at 2.84 and 4 at 3.00 Å) [RuAs₄ tetrahedron, angles 98 to 115°]", "As1": "6 Ru at 2.47 Å and 3 Ti at 2.68 Å [AsRu₆Ti₃ tricapped trigonal prism]", "As2": "3 Ru at 2.45 Å and 6 Ti at 2.69 Å [AsRu₃Ti₆ tricapped trigonal prism]"}, "lowest_mixture_of_other_formulas": [{"formula": "Ti5Ru6As6", "space_group": "Cm", "share_of_atoms": 0.809, "formation_energy_eV_per_atom": -0.776, "structure_is_from": "our own calculations"}, {"formula": "TiAs", "space_group": "P6_3/mmc", "share_of_atoms": 0.095, "formation_energy_eV_per_atom": -1.06, "structure_is_from": "the Materials Project"}, {"formula": "TiRu", "space_group": "Pm-3m", "share_of_atoms": 0.095, "formation_energy_eV_per_atom": -0.839, "structure_is_from": "the Materials Project"}], "energy_above_that_mixture_meV_per_atom": 35}, "structure": {"cell": {"a": 6.404, "c": 3.776}, "sites": [["Ti", "3f", 0.4187, 0, 0], ["Ru", "3g", 0.7507, 0, 0.5], ["As", "1a", 0, 0, 0], ["As", "2d", "1/3", "2/3", 0.5]], "relaxed_in": "r²SCAN", "before_relaxation": {"source": "a calculated one from the Open Quantum Materials Database", "space_group": "P-62m", "cell": {"a": 6.444, "c": 3.767}, "sites": [["Ti", "3f", 0.4176, 0, 0], ["Ru", "3g", 0.7509, 0, 0.5], ["As", "1a", 0, 0, 0], ["As", "2d", "1/3", "2/3", 0.5]]}}, "notes_on_the_results": {"notes": ["Through its 5 As, Ti shares edges with 6 Ti and 6 Ru, and corners with 10 Ti (Ti–As–Ti 120 to 138°) and 6 Ru. Through its 4 As, Ru shares edges with 6 Ti and 2 Ru, and corners with 6 Ti and 10 Ru (Ru–As–Ru 100 to 142°).", "The formation energy is relative to ω-Ti (lower in r²SCAN than its usual form), hcp Ru and black As (not its usual form).", "Another structure of this formula, one from the Materials Project in space group Ima2, lies 15 meV per atom below the crystal. That structure has a formation energy of −0.789 eV per atom and 14.8 Å³ per atom, and is listed with 18 atoms in its primitive cell. On its own mesh of k-points, that structure's gap is zero in r²SCAN (a full calculation may find another magnetic order, and a gap that differs by about 1 eV). The Materials Project or the COD lists a sample in that space group.", "The relaxed crystal is itself among the listed phases, one built by analogy with a form of HfRuAs.", "No lower state came from starting with parallel or opposed spins."]}, "run_times": {"relaxation_and_ground_state": ["The learned potential PET-MAD, first guess at the structure, which DFT may not use (9 atoms): 12 s on 4 vCPUs (AMD EPYC).", "r²SCAN single point, 11 runs: from 11 s (9 atoms, 360 k-points, light settings) to 70 s (9 atoms, 360 k-points, spin-polarised, light settings) on 4 vCPUs (AMD EPYC), summing to 6.9 min.", "r²SCAN single point, 5 runs (18 atoms, 180 k-points, spin-polarised, light settings): 10 to 27 s each on 16 vCPUs (AMD EPYC), summing to 1.7 min.", "r²SCAN relaxation (9 atoms, 360 k-points, 5 steps): 30 s on 4 vCPUs (AMD EPYC).", "r²SCAN single point with band energies (9 atoms, 396 k-points, bands at 144 k-points): 34 s on 4 vCPUs (AMD EPYC).", "Together these used 60 vCPU-minutes."]}}